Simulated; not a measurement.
{"material": "amorphous Al₀.₉Si₀.₁O₀.₉₄N₀.₄ on 4H-SiC", "family": "amorphous insulators on GaN and silicon carbide", "design": {"channel": "4H-SiC", "host": "Al", "guest": "Si", "share": 0.1, "nitrogen": 0.3}, "what": "one cell of amorphous Al₀.₉Si₀.₁O₀.₉₄N₀.₄", "formula": "Al50N22O52Si5", "method": "Quenched from the melt with the learned potential PET-MAD, which also gave the vibrations, and relaxed with its cell in r²SCAN (our DFT code). The gap with vibrations is from one snapshot, so its difference from the gap at rest is noisy. A gap is at Γ. It passes over one filled level for every 20 anions, and up to as many empty ones that are spread over fewer than ten atoms. Our DFT code is version 0.2.0, and VASP is version 6.6.1, in our patched build r10. PET-MAD gives forces in two ways, as the gradient of its energy and by a quicker direct prediction, which needn't agree with it. This cell was quenched with the gradient, and the glasses in the method's own check against measurements with the direct forces. The optical permittivity is from r²SCAN in VASP.", "check_against_measurements": {"summary": "Barriers for holes were compared with 18 photoemission values from three groups, mostly of simple oxides on GaN. A change of insulator within one group's values was 0.63 eV off, against 1.03 eV for predicting no change, but among the metal oxides alone it was hardly better than predicting no change. Barriers for electrons failed the same check (1.6 eV off, no better than no change), and oxynitrides, the interface's own dipole and the other properties are unchecked.", "properties": {"barrier for holes": {"bar": "missed, with an error in a change of 0.63 eV, where 0.5 was allowed and predicting no change gives 1.03", "least_change_taken_as_resolved": "0.65 eV"}}, "failed": {"barrier for electrons": "an error in a change of 1.63 eV, against a bar of 0.50 and 1.60 for predicting no change"}}, "known_limit": "Against 12 measured cases on GaN and SiC, ten of this method's conduction edges were within about 0.8 eV, as often high as low. MgO's was about 3 eV too low, and that of an oxide of Al and Ti 1.5 eV too high. So a change in the barrier for electrons between insulators was no better than predicting none.", "caveats": ["By our own rule, a cell is partly crystallised if its cations' strongest Bragg peak is over half a perfect crystal's. Glassy ones have 0.15 to 0.4 of it, and some lie between.", "The hybrid's gaps of these glasses can miss those of real films by about 2 eV either way. Silica's is 9.9 eV against a measured 8.9 (Afanas'ev and Stesmans, 2000), and MgO's barriers on GaN are 2.3 eV for holes and 0.1 for electrons, against a measured 1.2 and 2.8 (Supardan and colleagues, 2019)."], "quench_ps": 13.8, "partly_crystallised": false, "density_g_cm3": 2.99, "optical_permittivity_zz": 3.115, "gap_ev": {"r2scan": 3.674, "hse06": 4.547, "dielectric_dependent_pbe0": 5.906, "dielectric_dependent_pbe0_with_vibrations": 5.698}, "cations": {"Al": {"anions_around": 4.36, "median_bond_angstrom": 1.838}, "Si": {"anions_around": 4.0, "median_bond_angstrom": 1.73}}, "largest_force_left_ev_angstrom": 0.043, "structure_from_learned_potential": {"lattice_angstrom": [[11.35, 0.0, 0.0], [0.0, 11.35, 0.0], [0.0, 0.0, 11.35]], "sites_fractional": [["N", 0.3656, 0.1717, 0.1938], ["Al", 0.731, 0.3757, 0.394], ["Al", 0.5662, 0.8421, 0.5478], ["O", 0.4917, 0.7112, 0.0751], ["O", 0.8735, 0.7872, 0.3116], ["Al", 0.6919, 0.1955, 0.7491], ["Al", 0.2404, 0.4639, 0.6567], ["Al", 0.3338, 0.7215, 0.0472], ["N", 0.011, 0.1322, 0.2887], ["O", 0.0952, 0.918, 0.8996], ["O", 0.6272, 0.8338, 0.71], ["Al", 0.2462, 0.1796, 0.0595], ["O", 0.6623, 0.37, 0.259], ["O", 0.2547, 0.7052, 0.6831], ["O", 0.7401, 0.6774, 0.9656], ["N", 0.5335, 0.6224, 0.8295], ["N", 0.7058, 0.8411, 0.1383], ["Al", 0.2975, 0.9612, 0.4986], ["Al", 0.3641, 0.65, 0.8079], ["N", 0.0386, 0.62, 0.278], ["Al", 0.9232, 0.2511, 0.6628], ["N", 0.2303, 0.3211, 0.8985], ["N", 0.9302, 0.7468, 0.0659], ["O", 0.6079, 0.4872, 0.0401], ["O", 0.583, 0.0007, 0.5519], ["Al", 0.8773, 0.5907, 0.0136], ["O", 0.4855, 0.8506, 0.2629], ["O", 0.6184, 0.215, 0.5976], ["O", 0.5019, 0.0147, 0.1375], ["Al", 0.5388, 0.2669, 0.2505], ["O", 0.363, 0.8017, 0.8381], ["O", 0.6103, 0.0711, 0.7824], ["O", 0.0987, 0.5132, 0.0429], ["Al", 0.3217, 0.2401, 0.5683], ["O", 0.3678, 0.0943, 0.54], ["N", 0.1868, 0.3094, 0.6455], ["Al", 0.912, 0.501, 0.5449], ["N", 0.2697, 0.9685, 0.3356], ["O", 0.4865, 0.3504, 0.8938], ["Al", 0.5014, 0.4686, 0.7981], ["Al", 0.5517, 0.3554, 0.5839], ["O", 0.1733, 0.1243, 0.7929], ["Al", 0.5779, 0.5894, 0.4359], ["Al", 0.1225, 0.9898, 0.7543], ["O", 0.4165, 0.2241, 0.7085], ["O", 0.173, 0.2851, 0.1502], ["N", 0.9988, 0.6374, 0.5736], ["Al", 0.6635, 0.1098, 0.4659], ["Al", 0.822, 0.8644, 0.4406], ["Al", 0.8609, 0.9951, 0.6252], ["O", 0.8576, 0.3896, 0.6426], ["Al", 0.7755, 0.4601, 0.7641], ["Si", 0.9847, 0.7511, 0.2097], ["Al", 0.893, 0.3242, 0.9236], ["O", 0.2352, 0.2647, 0.4192], ["Al", 0.1238, 0.0241, 0.2542], ["O", 0.3648, 0.5021, 0.7404], ["O", 0.1418, 0.5215, 0.7743], ["Al", 0.9487, 0.8728, 0.8529], ["O", 0.4211, 0.6126, 0.3971], ["O", 0.993, 0.2084, 0.5312], ["N", 0.9826, 0.736, 0.7815], ["N", 0.0949, 0.8595, 0.2004], ["Al", 0.2863, 0.2985, 0.2671], ["O", 0.195, 0.7411, 0.4234], ["Al", 0.6519, 0.9278, 0.8377], ["O", 0.4062, 0.371, 0.5364], ["Al", 0.0167, 0.2506, 0.1761], ["Al", 0.4875, 0.0808, 0.6609], ["N", 0.782, 0.6099, 0.6887], ["Al", 0.5918, 0.6313, 0.9775], ["Al", 0.9133, 0.5119, 0.2757], ["O", 0.9435, 0.2542, 0.0438], ["O", 0.5436, 0.9046, 0.9493], ["Si", 0.8947, 0.706, 0.6649], ["O", 0.3075, 0.7054, 0.202], ["N", 0.7993, 0.9003, 0.9061], ["O", 0.851, 0.8307, 0.5938], ["O", 0.8782, 0.482, 0.896], ["N", 0.5746, 0.2359, 0.0917], ["O", 0.241, 0.4582, 0.2818], ["N", 0.823, 0.5381, 0.1528], ["O", 0.2972, 0.6055, 0.9472], ["O", 0.4298, 0.3645, 0.3094], ["O", 0.9726, 0.9777, 0.7278], ["Al", 0.4264, 0.0258, 0.2787], ["Al", 0.674, 0.5061, 0.1832], ["N", 0.6136, 0.6262, 0.2802], ["Al", 0.3159, 0.6901, 0.5137], ["Al", 0.1474, 0.915, 0.0459], ["Al", 0.1054, 0.6013, 0.4417], ["O", 0.5735, 0.6734, 0.5644], ["O", 0.0376, 0.4422, 0.4709], ["O", 0.2982, 0.8738, 0.0289], ["Al", 0.4612, 0.6958, 0.2553], ["Al", 0.3314, 0.8558, 0.6934], ["O", 0.8221, 0.138, 0.6871], ["O", 0.554, 0.1311, 0.3461], ["O", 0.7743, 0.2318, 0.4182], ["O", 0.8295, 0.4945, 0.409], ["O", 0.1552, 0.0596, 0.0988], ["Si", 0.4651, 0.1413, 0.0807], ["O", 0.6758, 0.82, 0.4197], ["Si", 0.1461, 0.2626, 0.7868], ["Si", 0.7938, 0.807, 0.0255], ["Al", 0.3442, 0.4647, 0.4068], ["Al", 0.1181, 0.4882, 0.1934], ["O", 0.6172, 0.4426, 0.4745], ["N", 0.3755, 0.1175, 0.9602], ["Al", 0.6352, 0.6761, 0.7089], ["N", 0.3979, 0.8334, 0.5439], ["Al", 0.3969, 0.9481, 0.9071], ["O", 0.2024, 0.9339, 0.6338], ["Al", 0.5545, 0.8731, 0.109], ["Al", 0.6182, 0.3361, 0.9796], ["Al", 0.1019, 0.6588, 0.7105], ["Al", 0.1086, 0.3095, 0.4958], ["N", 0.2433, 0.5404, 0.5169], ["N", 0.7376, 0.3097, 0.8592], ["O", 0.3997, 0.9869, 0.7522], ["O", 0.999, 0.2795, 0.7985], ["O", 0.6145, 0.431, 0.7035], ["Al", 0.9083, 0.1437, 0.4079], ["N", 0.8231, 0.0208, 0.4699], ["Al", 0.7087, 0.7598, 0.2737], ["O", 0.0016, 0.3895, 0.2452], ["Al", 0.3753, 0.2455, 0.8573], ["Al", 0.2259, 0.8119, 0.2891], ["Al", 0.1899, 0.4839, 0.9243]]}, "structure_after_r2scan": {"lattice_angstrom": [[11.58, 0.184, 0.139], [0.184, 11.412, 0.059], [0.139, 0.059, 11.057]], "sites_fractional": [["N", 0.3491, 0.1589, 0.1955], ["Al", 0.7408, 0.3789, 0.393], ["Al", 0.5646, 0.8422, 0.5397], ["O", 0.4893, 0.7105, 0.07], ["O", 0.8765, 0.792, 0.3077], ["Al", 0.6935, 0.1908, 0.7559], ["Al", 0.2461, 0.4568, 0.6577], ["Al", 0.3371, 0.7312, 0.0291], ["N", 0.0149, 0.1384, 0.2955], ["O", 0.0974, 0.9074, 0.9002], ["O", 0.6243, 0.8305, 0.7052], ["Al", 0.2429, 0.1833, 0.0551], ["O", 0.6824, 0.3779, 0.2491], ["O", 0.2544, 0.7053, 0.6878], ["O", 0.7355, 0.6839, 0.9606], ["N", 0.5311, 0.6212, 0.8231], ["N", 0.7026, 0.8414, 0.1407], ["Al", 0.297, 0.9599, 0.4985], ["Al", 0.3624, 0.644, 0.8056], ["N", 0.0393, 0.623, 0.2731], ["Al", 0.9237, 0.2457, 0.6722], ["N", 0.2329, 0.3159, 0.9038], ["N", 0.9271, 0.7564, 0.0536], ["O", 0.6175, 0.49, 0.0348], ["O", 0.5838, 0.0013, 0.5458], ["Al", 0.8738, 0.6008, 0.0091], ["O", 0.4632, 0.8509, 0.254], ["O", 0.6286, 0.2149, 0.6067], ["O", 0.5089, 0.0207, 0.1461], ["Al", 0.5564, 0.2854, 0.2579], ["O", 0.3584, 0.7944, 0.8533], ["O", 0.609, 0.0686, 0.7828], ["O", 0.0929, 0.5136, 0.0391], ["Al", 0.3274, 0.2363, 0.5647], ["O", 0.3685, 0.0888, 0.5358], ["N", 0.1931, 0.3043, 0.65], ["Al", 0.9152, 0.4979, 0.5483], ["N", 0.2515, 0.9596, 0.3353], ["O", 0.4895, 0.3512, 0.8905], ["Al", 0.5052, 0.4688, 0.7913], ["Al", 0.5559, 0.3495, 0.5751], ["O", 0.1678, 0.1189, 0.8061], ["Al", 0.5688, 0.5871, 0.4302], ["Al", 0.1194, 0.9886, 0.7581], ["O", 0.4178, 0.2157, 0.7061], ["O", 0.1693, 0.2912, 0.1517], ["N", 0.9999, 0.6317, 0.5739], ["Al", 0.675, 0.1182, 0.4754], ["Al", 0.8161, 0.8682, 0.4379], ["Al", 0.8631, 0.9889, 0.6339], ["O", 0.863, 0.3864, 0.6482], ["Al", 0.7717, 0.4574, 0.7638], ["Si", 0.9833, 0.7551, 0.2021], ["Al", 0.8899, 0.3243, 0.9285], ["O", 0.2394, 0.2635, 0.4217], ["Al", 0.1169, 0.0248, 0.254], ["O", 0.3683, 0.4981, 0.7374], ["O", 0.147, 0.5174, 0.7749], ["Al", 0.9517, 0.8615, 0.863], ["O", 0.4152, 0.6103, 0.3929], ["O", 0.0046, 0.1984, 0.5449], ["N", 0.9796, 0.7257, 0.7857], ["N", 0.0895, 0.8616, 0.1939], ["Al", 0.2858, 0.2961, 0.2664], ["O", 0.1903, 0.7356, 0.4241], ["Al", 0.6503, 0.9241, 0.8327], ["O", 0.4101, 0.3664, 0.5324], ["Al", 0.0161, 0.2557, 0.1806], ["Al", 0.4884, 0.0744, 0.6594], ["N", 0.7831, 0.6073, 0.6865], ["Al", 0.5919, 0.6343, 0.971], ["Al", 0.9123, 0.5249, 0.2776], ["O", 0.9379, 0.2534, 0.0514], ["O", 0.5428, 0.9032, 0.95], ["Si", 0.8946, 0.7017, 0.6664], ["O", 0.3025, 0.7069, 0.1907], ["N", 0.7967, 0.9019, 0.8965], ["O", 0.8516, 0.8286, 0.5943], ["O", 0.8685, 0.4808, 0.9043], ["N", 0.5633, 0.2443, 0.0979], ["O", 0.2341, 0.4568, 0.2834], ["N", 0.816, 0.579, 0.1661], ["O", 0.2967, 0.6006, 0.9486], ["O", 0.4257, 0.3677, 0.2945], ["O", 0.9772, 0.9674, 0.7285], ["Al", 0.3866, 0.9994, 0.2506], ["Al", 0.6771, 0.5159, 0.1797], ["N", 0.604, 0.63, 0.2743], ["Al", 0.3118, 0.688, 0.5136], ["Al", 0.1499, 0.9219, 0.0444], ["Al", 0.1068, 0.5957, 0.4406], ["O", 0.5721, 0.6721, 0.5582], ["O", 0.0408, 0.4354, 0.4722], ["O", 0.3029, 0.8904, 0.0374], ["Al", 0.4534, 0.6947, 0.2443], ["Al", 0.3311, 0.8523, 0.6988], ["O", 0.8271, 0.1328, 0.699], ["O", 0.586, 0.1832, 0.3688], ["O", 0.797, 0.2454, 0.4355], ["O", 0.8305, 0.5003, 0.414], ["O", 0.1492, 0.0664, 0.094], ["Si", 0.4625, 0.1465, 0.0904], ["O", 0.6786, 0.8165, 0.4135], ["Si", 0.148, 0.2581, 0.7934], ["Si", 0.787, 0.8124, 0.0205], ["Al", 0.3424, 0.4642, 0.4023], ["Al", 0.115, 0.4841, 0.1914], ["O", 0.6145, 0.4405, 0.4627], ["N", 0.3827, 0.1213, 0.9621], ["Al", 0.636, 0.6741, 0.7013], ["N", 0.3963, 0.8297, 0.5417], ["Al", 0.4005, 0.9564, 0.9125], ["O", 0.2066, 0.9355, 0.6382], ["Al", 0.5556, 0.8766, 0.1128], ["Al", 0.6165, 0.3378, 0.9813], ["Al", 0.1013, 0.6531, 0.7091], ["Al", 0.1115, 0.3024, 0.502], ["N", 0.2426, 0.5385, 0.5184], ["N", 0.7382, 0.3075, 0.8636], ["O", 0.4042, 0.9775, 0.753], ["O", 0.0024, 0.2795, 0.805], ["O", 0.618, 0.4299, 0.6949], ["Al", 0.9153, 0.1461, 0.4197], ["N", 0.8247, 0.0234, 0.475], ["Al", 0.722, 0.7406, 0.2657], ["O", 0.9912, 0.3981, 0.2395], ["Al", 0.382, 0.2483, 0.8576], ["Al", 0.2142, 0.804, 0.285], ["Al", 0.1929, 0.4828, 0.9263]]}, "run_times": ["r²SCAN and HSE06 on the channel's crystal in our DFT code (8 atoms): 8 s on 16 vCPUs (Intel Xeon).", "melt and quench of the insulator on the channel with PET-MAD, 10 runs (298 atoms): 818 to 1,655 s each on 16 vCPUs (AMD EPYC, Intel Xeon).", "r²SCAN relaxation of the stack in our DFT code, 10 runs (394 atoms): 141 to 521 s each on 16 vCPUs (AMD EPYC, Intel Xeon).", "melt, quench and vibrations of the glass with PET-MAD, on its energy's gradient, 6 runs (129 atoms): 3,103 to 5,280 s each on 4 vCPUs (AMD EPYC, Intel Xeon).", "r²SCAN relaxation of the glass in our DFT code, 6 runs (129 atoms): 105 to 243 s each on 16 vCPUs (AMD EPYC).", "levels of the glass in our DFT code, once with HSE06 and twice with dielectric-dependent PBE0, 6 runs (129 atoms): 120 to 178 s each on 16 vCPUs (AMD EPYC)."]}